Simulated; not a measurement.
{"formula": "Hf4FeRu3", "space_group": "Pmmm", "property": "relaxed structure and formation energy", "method": {"name": "r²SCAN", "program": "our DFT code", "known_error": "On magnetic metals in our tests, it missed measured formation enthalpies by 0.08 eV per atom and volumes by 2% on average. Its competing phases and elements may have used any of our builds. Put on one zero, their energies agreed within 0.13 meV per atom in nine of ten, but about one magnetic run in fifty ended in another state."}, "notes": ["A learned potential took the relaxation's first steps, and DFT finished it. No distortion of lower symmetry was looked for, except any that an order of spins or orbitals brings, so the crystal may be unstable against one.", "The values with spin–orbit coupling rest on a further run, with no atom moved and the spins started along c. All the others leave it out. In our tests on six compounds, our DFT code and VASP differed by 0.01 eV per atom on average in the coupling's effect on the formation energy.", "The hull is built from a list of measured and predicted phases of these elements, in the same method. Most of those were relaxed by a learned potential and then loosely by DFT, which in a few left the potential's cell as it was.", "In our tests the cohesive energies of 22 transition metals missed by 0.4 eV per atom on average, and a compound carries its elements' errors in proportion.", "The states at the Fermi level are averaged over about 0.1 eV.", "A label such as Hf1 counts that element's sites, in the structure's order.", "The formation energy is relative to hcp Hf, ferromagnetic bcc Fe and hcp Ru.", "Our list of phases has no other structure of this formula, so none was compared.", "r²SCAN puts the magnetic metals Cr, Fe and Co too low in energy beside many of their compounds, so one that has been made can seem unstable, most of all where that element is among its competing phases. In our tests, the formation energies of CoSb, Co₂P, Zr₂Co, HfCo₂, FeGe, FeSi and Cr₃Si lay about 0.1 to 0.2 eV per atom above measured ones, but those of Pt's alloys with Cr or Fe (CrPt₃, FePt, FePt₃ and Fe₃Pt) lay about as far below.", "r²SCAN can give a metal moments that are too large, or that the real one lacks, and can choose the wrong order."], "structure": {"cell": {"a": 3.22, "b": 4.535, "c": 9.066}, "sites": [["Hf", "1a", 0, 0, 0], ["Hf", "1c", 0, 0, 0.5], ["Hf", "2r", 0, 0.5, 0.2447], ["Fe", "1f", 0.5, 0.5, 0], ["Ru", "1h", 0.5, 0.5, 0.5], ["Ru", "2s", 0.5, 0, 0.2489]], "relaxed_in": "r²SCAN", "before_relaxation": {"source": "a calculated one from the Alexandria database", "space_group": "Pmmm", "cell": {"a": 3.218, "b": 4.562, "c": 9.107}, "sites": [["Hf", "1a", 0, 0, 0], ["Hf", "1c", 0, 0, 0.5], ["Hf", "2r", 0, 0.5, 0.2441], ["Fe", "1f", 0.5, 0.5, 0], ["Ru", "1h", 0.5, 0.5, 0.5], ["Ru", "2s", 0.5, 0, 0.2483]]}}, "values": {"formation_energy_eV_per_atom": -0.674, "energy_above_hull_meV_per_atom": 22, "cohesive_energy_eV_per_atom": 6.8, "band_gap_eV": 0.0, "states_at_fermi_level_per_eV_per_atom": 0.22, "unenhanced_sommerfeld_coefficient_mJ_per_K2_per_mol_of_atoms": 0.52, "density_g_per_cm3": 13.46, "volume_Å3_per_atom": 16.55, "magnetic_order": "antiferromagnetic", "kind_of_order_is_decided_in_this_method": true, "net_moment_μB_per_formula_unit": 0.0, "formation_energy_with_spin_orbit_eV_per_atom": -0.685, "band_gap_with_spin_orbit_eV": 0.0, "states_at_fermi_level_with_spin_orbit_per_eV_per_atom": 0.21, "dimensions_of_bonding": 3, "is_polar": false, "nearest_neighbours_Å": {"Hf–Fe": 2.74, "Hf–Ru": 2.77}, "neighbours": {"Hf1": "4 Ru at 2.77 Å, 4 Fe at 2.78 Å and 6 Hf (4 at 3.17 and 2 at 3.22 Å)", "Hf2": "8 Ru (4 at 2.78 and 4 at 2.79 Å) and 6 Hf (2 at 3.22 and 4 at 3.24 Å)", "Hf3": "2 Fe at 2.74 Å, 6 Ru (4 at 2.78 and 2 at 2.82 Å) and 6 Hf (2 at 3.17, 2 at 3.22 and 2 at 3.24 Å)", "Fe": "8 Hf (4 at 2.74 and 4 at 2.78 Å), 4 Ru at 3.20 Å and 2 Fe at 3.22 Å", "Ru1": "8 Hf (4 at 2.78 and 4 at 2.82 Å) and 6 Ru (4 at 3.21 and 2 at 3.22 Å)", "Ru2": "8 Hf (2 at 2.77, 4 at 2.78 and 2 at 2.79 Å), 2 Fe at 3.20 Å and 4 Ru (2 at 3.21 and 2 at 3.22 Å)"}, "lowest_mixture_of_other_formulas": [{"formula": "HfRu", "space_group": "Pm-3m", "share_of_atoms": 0.75, "formation_energy_eV_per_atom": -0.864, "structure_is_from": "the Materials Project"}, {"formula": "HfFe2", "space_group": "Fd-3m", "share_of_atoms": 0.188, "formation_energy_eV_per_atom": -0.256, "structure_is_from": "the Materials Project"}, {"formula": "Hf", "share_of_atoms": 0.062}], "energy_above_that_mixture_meV_per_atom": 22}, "notes_on_the_results": {"notes": ["The relaxed crystal is itself among the listed phases, one from Alexandria.", "Its electrons could fill whole bands, but these overlap the next by at least 1.13 eV."]}, "run_times": {"relaxation_and_ground_state": ["The learned potential PET-OMat, first guess at the structure, which DFT may not use (8 atoms): 8 s on 4 vCPUs (Intel Xeon).", "Our DFT code, r²SCAN single point, 12 runs (8 atoms): from 15 s (324 k-points, light settings) to 45 s (384 k-points, spin-polarised, light settings) on 4 vCPUs (AMD EPYC), summing to 6.4 min.", "Our DFT code, r²SCAN single point, 16 runs (spin-polarised): from 21 s (8 atoms, 640 k-points) to 84 s (32 atoms, 108 k-points, light settings) on 16 vCPUs (AMD EPYC), summing to 10 min.", "Our DFT code, r²SCAN relaxation, 3 runs (spin-polarised): from 22 s (8 atoms, 288 k-points, 5 steps) to 66 s (16 atoms, 165 k-points, 7 steps) on 16 vCPUs (AMD EPYC), summing to 2.0 min.", "Our DFT code, r²SCAN single point with band energies (16 atoms, 320 k-points, bands at 162 k-points, spin-polarised): 90 s on 16 vCPUs (AMD EPYC).", "Our DFT code, r²SCAN single point with density of states (16 atoms, 80 k-points, 640-point k-mesh for the density of states, spin-polarised): 39 s on 16 vCPUs (AMD EPYC).", "Our DFT code, r²SCAN+SOC single point with density of states (16 atoms, 80 k-points, 640-point k-mesh for the density of states): 3.2 min on 16 vCPUs (AMD EPYC).", "Together these used 5.1 vCPU-hours."]}}